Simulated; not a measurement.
{"formula": "CsYPuI6", "space_group": "P312", "property": "magnetic ground state among collinear orders", "method": {"name": "r²SCAN+rVV10", "program": "dft", "known_error": "On compounds of Ce, Yb and the actinides in our tests, it told rightly whether a magnet has a net moment or is an antiferromagnet in 29 of 41, and gave moments to 30 of 43 that have no magnetic order."}, "notes": ["The moments are spins alone, and a site's is that within a sphere whose radius is about 0.4 of its atom's shortest bond.", "The values with spin–orbit coupling rest on a further run, with no atom moved and the spins started along c. All the others leave it out. A small change in an actinide's spin doesn't show that the coupling matters little.", "A partly filled 5f shell has several states in r²SCAN, and a calculation can end in one that is up to 0.1 eV per atom above the lowest, with another gap and another ranking of the magnetic orders.", "The moments on plutonium are the spins alone, without the orbital moment, which opposes the spin and is usually as large or larger. The real moments on plutonium, and their order, may be quite different, or they may vanish. With five 5f electrons plutonium's real moment is about 1 μB at most, and with six it is zero, so a larger spin here doesn't mean a larger real moment.", "r²SCAN puts the filled 5f levels of plutonium too high and the empty ones too low, so the real gap may be much wider than r²SCAN's, as it was by 1.5 to 2 eV in our tests of three dioxides.", "The ground state's two gaps alone don't show whether spin–orbit coupling has inverted the bands.", "With spin–orbit coupling a gap in r²SCAN+rVV10 is usually too narrow, unless the bands are inverted, so it needn't be nearer the real one than the gap without."], "caution": "Some of these results are doubtful; see the notes after them.", "values": {"magnetic_order": "ferromagnetic", "kind_of_order_is_decided_in_this_method": false, "net_moment_μB_per_formula_unit": 6.0, "magnetisation_T": 0.16, "site_moments_μB": {"Y": 0.07, "Pu": 5.57}, "with_spin_orbit": {"sizes_of_spin_moments_μB": {"Pu": 5.36}, "net_spin_moment_μB_per_formula_unit": 5.86}, "without_it_on_the_same_k_points": {"sizes_of_spin_moments_μB": {"Pu": 5.57}, "net_spin_moment_μB_per_formula_unit": 6.0}, "list_of_orders": [{"order": "parallel spins", "energy_meV_per_magnetic_atom": 0}, {"order": "spins opposed in all of the Pu–Pu pairs at 7.89 Å and none at 8.10 Å", "energy_meV_per_magnetic_atom": 0.0}, {"order": "spins opposed in all of the Pu–Pu pairs at 7.89 Å and 2/3 at 8.10 Å", "energy_meV_per_magnetic_atom": 1.5}, {"order": "spins opposed in none of the Pu–Pu pairs at 7.89 Å and 2/3 at 8.10 Å", "energy_meV_per_magnetic_atom": 1.5}]}, "structure": {"cell": {"a": 8.103, "c": 7.895}, "sites": [["Cs", "1a", 0, 0, 0], ["Y", "1d", "1/3", "2/3", 0.5], ["Pu", "1f", "2/3", "1/3", 0.5], ["I", "6l", 0.0151, 0.3881, 0.2691]], "relaxed_in": "r²SCAN+rVV10", "starting_structure": "a calculated one from the Alexandria database"}, "ground_state": {"method": "r²SCAN+rVV10", "program": "dft", "energy_above_hull_meV_per_atom": 59}, "notes_on_the_results": {"notes": ["By their coarse meshes of k-points, the list's energies can be several meV off.", "The magnetic order is undecided, since the lowest states are too close to rank with confidence. One of them has opposed spins and no net moment, and the values are for another. The spins lie 7.9 Å or more apart and hardly couple, so they would be paramagnetic at all but the lowest temperatures.", "This is the lowest state found from eight collinear starts. The list's distances and energies, per Pu, are from rougher runs with fewer k-points, on the structure relaxed from parallel spins. With the full k-points, and relaxed only where that promised a gain, the best other state lies within 0.1 meV per Pu of it."]}}